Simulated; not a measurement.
{"formula": "Mg2Rh5GaP2", "space_group": "P4/mbm", "property": "optical response and colour of a metal", "method": {"name": "r²SCAN", "program": "dft", "known_error": "In our tests on 21 metals, its reflectance near 633 nm missed the measured one by 4 percentage points in the median, but by 19 to 28 in copper, TiN and AuAl₂, and in an earlier test by 38 in VN."}, "notes": ["The spectrum is that of independent particles, without local fields or spin–orbit coupling. The free electrons' damping isn't calculated, but taken as 0.1 eV. The transitions between bands are smeared by 0.1 eV, and their lifetimes, which would smooth peaks and dips, are left out.", "A reflectance is a flat surface's at normal incidence, and the colour is that of its mirror reflection in daylight. They and ε are means over polarisations. The film is free-standing and has that mean ε, and the sunlight is AM1.5G. The sphere is far smaller than the wavelength, and a value for a range is a mean over photon energy.", "The lowest plasmon is taken as the first energy at which ε₁ rises through zero with an ε₂ under 2, or under 5 if that zero is sharp. The strongest peak of energy loss can lie far higher. Over 8 eV ε₁ often grazes zero, so the plasmon can be many eV wide, and another zero could have counted. Its energy hasn't been tested against measurement."], "values": {"unscreened_plasma_energy_of_free_electrons_eV": 3.94, "least_unscreened_plasma_energy_over_polarisations_eV": 2.36, "polarisation_of_plasmon_and_onset": "along c", "lowest_plasmon_eV": 19.89, "interband_onset_eV": null, "reflectance_percent": {"450 nm": 48, "550 nm": 51, "633 nm": 52, "650 nm": 52}, "permittivity_at_633_nm": {"ε1": -0.38, "ε2": 14}, "interband_ε2": {"0.5 eV": 55, "0.75 eV": 44, "1 eV": 34, "1.25 eV": 23, "1.5 eV": 20, "2 eV": 14, "3 eV": 11, "5 eV": 8.6}, "plasmonic_quality_−ε1/ε2_at_633_nm": 0.03, "colour_CIELAB": {"L*": 77, "a*": 0, "b*": 4, "C*": 4}, "sunlight_absorbed_by_an_opaque_piece_percent": 44, "daylight_through_a_10_nm_film_percent": 31, "width_of_hyperbolic_range_eV": 0.0, "absorption_of_a_small_sphere_in_water_um2_per_um3": {"400 to 700 nm": 17, "700 to 1350 nm": 5.9}, "mean_interband_ε2_from_800_to_2500_nm": 33}, "structure": {"cell": {"a": 9.303, "c": 3.324}, "sites": [["Mg", "4g", 0.1717, 0.6717, 0], ["Rh", "2c", 0, 0.5, 0.5], ["Rh", "8j", 0.0734, 0.2092, 0.5], ["Ga", "2a", 0, 0, 0], ["P", "4g", 0.3704, 0.8704, 0]], "relaxed_in": "r²SCAN", "starting_structure": "a calculated one from the Alexandria database"}, "ground_state": {"method": "r²SCAN", "program": "dft", "energy_above_hull_meV_per_atom": 42, "magnetic_order": "none"}, "notes_on_the_results": {"notes": ["The free electrons' plasma energy is 3.94 eV (2.4 across c and 6.0 along c). The plasmon is given for light polarised along c, where the crystal conducts best. That polarisation's ε₁ first rises through zero at 3.35 eV, but with an ε₂ of 7.6 that is too damped to count as a plasmon. The lowest zero that is sharp, or has little loss, is the plasmon at 19.89 eV.", "Up to 8 eV, the mean ε₂ of the transitions between bands has local peaks of 9.7 at 4.6 eV and 7.4 at 6.8 eV. For light polarised along c, the ε₂ of the transitions between bands is already over 1 at 0.3 eV, the lowest energy that is looked at, so no onset is given. A clear window, in which it stays under 1 just above the plasmon, is looked for only where the plasmon lies under 5 eV.", "At 633 nm, by axis, ε is 7.0 + 14i across c and −15 + 15i along c. Depending on the polarisation, it reflects 42% across c and 73% along c, a contrast of 31 points.", "The absorption of a small sphere of it in water has no strong, clear peak between 0.5 and 5 eV, but rises to 53 μm² per μm³ by 5 eV. The sphere's plasmon needs ε₁ near −3.5 and a small ε₂.", "From 1.23 eV to 3.23 eV, ε₁ is negative for one polarisation and positive for another, and that is the widest of several such stretches. But to count as hyperbolic it has to be larger in size than ε₂ in both, and no such range is 0.05 eV wide. Within that stretch it comes nearest at 2.00 eV, where ε is 7.2 + 14i across c and −14 + 14i along c."]}, "run_times": {"this_property": ["r²SCAN single point with independent-particle optics (20 atoms, 224 k-points, 112-point k-mesh for the optics, 272 bands, k·p interpolation between the k-points): 4.9 min on 4 vCPUs (Intel Xeon)."]}}